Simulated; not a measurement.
{"material": "C49-TiSi₂ on Cd₂SeTe(001)", "family": "semiconductors under one contact", "design": {"semiconductor": "Cd2SeTe", "face": "(001)", "contact": "C49-TiSi2"}, "name": "C49-TiSi₂ on Cd₂SeTe(001)", "semiconductor": "Cd2SeTe", "semiconductor_face": "(001)", "contact": "C49-TiSi2", "contact_structure": "C49", "contact_space_group": "Cmcm", "spin": "none, so any magnetic order is left out", "terminating_element": null, "segregated_element": null, "method": "Periodic cells of alternating semiconductor and contact, each with two interfaces and its own orientation of the contact, which takes the strain. The learned potential PET-MAD chose each cell's endings and arrangement. Our DFT code then relaxed all but the semiconductor's middle in r²SCAN (PAW, 480 eV). A barrier joins r²SCAN's Fermi level to the bulk's HSE06 band edges through the electrostatic potential in that middle, with spin–orbit coupling in the valence edge. It and the interface energy are means of the cell's two interfaces. The interface energy is against the bulk semiconductor and the strained contact, whose strain energy is the learned potential's, at the chemical potentials given, which are in the middle of any range that is left free, and against the pure element for any added atoms. That with no reservoir has each cell at the potentials that favour it least, of those that the two crystals allow with the difference between the two mixed elements held as given. A relaxation has settled once its forces are under 0.12 eV/Å and the next step promises under 0.03 eV, or once they are under 0.35 eV/Å and two steps have gained under 0.03 eV.", "check_against_measurements": {"summary": "The calculated electron barriers were compared with 84 published values, for cleanly laid metals and a few silicides on 16 semiconductors, and their difference between two semiconductors under one contact was 0.42 eV off (root mean square), or 0.38 eV without two partly finished cases. Diamond, SiC, GaN and ZnO were then set aside, as their barriers had been 0.6 to 1.2 eV off in separate checks of changing the contact, and on the other eleven it was 0.30 eV off, against 0.58 eV for predicting none, with barriers that were 0.16 eV too low on average, and nearly 0.4 eV on ZnS, ZnTe and CdTe. The difference between two contacts on one III–V crystal was worse than predicting none, and so was that between two nitrides or other such compounds on Si or Ge. On Ge, counting a later comparison, six of the seven contacts that were calculated under 0.35 eV measure 0.49 to 0.60. The ordered alloys, InAs, GaSb, AlSb, AlP, BP, BAs, BeTe, CdSe, the polar faces of CdS, compound contacts on any of these but Si and Ge, hole barriers, interface energies and the effect of changing the face are unchecked.", "properties": {"electron barrier": {"bar": "missed, with an error in a change of 0.42 eV, against a bar of 0.40 and 1.50 for predicting no change, once two partly finished cases are counted", "least_change_taken_as_resolved": "0.45 eV"}}, "failed": {"a barrier's change between two contacts on one III–V crystal": "an error in a change of 0.22 eV, against a bar of 0.40 and 0.17 for predicting no change", "a barrier's change between two nitrides or other such compounds on Si or Ge": "an error in a change of 0.36 eV, against a bar of 0.40 and 0.26 for predicting no change"}}, "notes": ["every interface is clean and at 0 K; the search lets the outer 3 to 4 Å of each crystal mix, which for a reactive metal can take up most or all of the contact, as that may be only 11 Å thick", "the search is short and can miss the lowest arrangement, and the barriers have no image lowering or band bending", "the k-mesh is shifted to leave out the zone's centre, so states at a band's very edge aren't sampled; a negative barrier means that the Fermi level lies in the band, and its size is rough", "VASP supplied the band edges' small steps from the k-mesh to the true extrema, and the spin–orbit shift", "the two mixed elements' chemical potentials differ as the energies of formation of CdSe and CdTe do, or as nearly as the contact allows", "Cd₂SeTe is an ordered crystal, which stands for the alloy with equal parts", "a parent compound's calculated gap is 0.2 to 0.4 eV too narrow, so this crystal's is probably narrower than the real alloy's"], "caution": "Some of these results are doubtful; see the notes after them.", "electron_barrier_eV": -0.12, "hole_barrier_eV": 1.21, "hse06_band_gap_eV": 1.1, "interface_energy_J_per_m2": 0.38, "interface_energy_with_no_reservoir_J_per_m2": 1.31, "values_are": "means over the cells", "cells_without_a_result": 0, "barrier_standard_error_eV": 0.16, "barrier_standard_error_is": "from the difference between a cell's two interfaces", "chemical_potentials_against_the_elements_eV": {"Cd": -0.55, "Se": -0.95, "Te": -0.55, "Ti": -0.83, "Si": -0.41}, "cells": [{"contact_face": "(010)", "contact_strains_percent": [0.9, -0.2], "area_angstrom2": 101.3, "formula": "Cd45Se28Si80Te26Ti48", "electron_barrier_eV": -0.15, "hole_barrier_eV": 1.24, "interface_energy_J_per_m2": 0.23, "rough_electron_barriers_at_the_semiconductors_upper_and_lower_faces_from_the_field_in_its_middle_eV": [-0.26, -0.04], "k_mesh": [4, 4, 1], "largest_force_eV_per_angstrom": 0.073, "relaxation_settled": true, "thickest_mixed_layer_angstrom": 0.0, "contact_atoms": 128, "contact_atoms_over_3.6_angstrom_from_the_semiconductors": 91, "structure_from_the_learned_potential": {"lattice_angstrom": [[-9.0, 4.501, 0.0], [-4.5, -9.002, 0.0], [-1.321, -0.765, 49.351]], "species": ["Si", "Si", "Si", "Si", "Si", "Si", "Si", "Si", "Si", "Si", "Si", "Si", "Si", "Si", "Si", "Si", "Ti", "Ti", "Ti", "Ti", "Ti", "Ti", "Ti", "Ti", "Se", "Se", "Se", "Se", "Se", "Se", "Te", "Cd", "Cd", "Cd", "Cd", "Cd", "Te", "Te", "Te", "Te", "Te", "Cd", "Cd", "Cd", "Cd", "Cd", "Se", "Se", "Se", "Se", "Se", "Cd", "Cd", "Cd", "Cd", "Cd", "Te", "Te", "Te", "Te", "Te", "Cd", "Cd", "Cd", "Cd", "Cd", "Se", "Se", "Se", "Se", "Se", "Cd", "Cd", "Cd", "Cd", "Cd", "Te", "Te", "Te", "Te", "Te", "Cd", "Cd", "Cd", "Cd", "Cd", "Se", "Se", "Se", "Se", "Se", "Cd", "Cd", "Cd", "Cd", "Cd", "Te", "Te", "Te", "Te", "Te", "Cd", "Cd", "Cd", "Cd", "Cd", "Se", "Se", "Se", "Se", "Se", "Cd", "Cd", "Cd", "Cd", "Cd", "Te", "Te", "Te", "Te", "Te", "Se", "Se", "Ti", "Ti", "Ti", "Ti", "Ti", "Ti", "Ti", "Ti", "Si", "Si", "Si", "Si", "Si", "Si", "Si", "Si", "Si", "Si", "Si", "Si", "Si", "Si", "Si", "Si", "Ti", "Ti", "Ti", "Ti", "Ti", "Ti", "Ti", "Ti", "Si", "Si", "Si", "Si", "Si", "Si", "Si", "Si", "Si", "Si", "Si", "Si", "Si", "Si", "Si", "Si", "Ti", "Ti", "Ti", "Ti", "Ti", "Ti", "Ti", "Ti", "Si", "Si", "Si", "Si", "Si", "Si", "Si", "Si", "Si", "Si", "Si", "Si", "Si", "Si", "Si", "Si", "Ti", "Ti", "Ti", "Ti", "Ti", "Ti", "Ti", "Ti", "Si", "Si", "Si", "Si", "Si", "Si", "Si", "Si", "Si", "Si", "Si", "Si", "Si", "Si", "Si", "Si", "Ti", "Ti", "Ti", "Ti", "Ti", "Ti", "Ti", "Ti"], "cartesian_positions_angstrom": [[-4.053, -3.712, -17.783], [-2.929, -1.454, -17.778], [-11.926, -2.58, -17.77], [-7.433, -4.831, -17.767], [-1.808, 0.795, -17.767], [-6.304, -2.587, -17.766], [-5.177, -5.959, -17.762], [-9.674, -3.706, -17.757], [-8.567, 4.181, -17.753], [-9.683, 1.929, -17.749], [-10.796, -0.333, -17.746], [-8.546, -1.453, -17.741], [-5.184, -0.322, -17.723], [-4.07, 1.921, -17.704], [-6.314, 3.051, -17.696], [-7.431, 0.807, -17.66], [-3.437, 0.175, -15.801], [-2.4, -3.136, -15.8], [-5.738, -4.263, -15.791], [-10.238, -2.056, -15.782], [-4.601, -7.633, -15.78], [-8.082, 2.574, -15.771], [-9.092, -5.327, -15.77], [-6.836, -0.985, -15.73], [-4.571, -2.053, -14.784], [-6.882, -6.537, -14.739], [-7.946, -3.191, -14.694], [-3.469, -5.43, -14.678], [-1.316, -0.878, -14.655], [-11.344, -4.264, -14.635], [-9.139, 0.263, -14.437], [-5.778, 1.274, -13.977], [-6.79, -1.357, -12.706], [-11.242, -2.407, -12.558], [-2.056, -1.985, -12.205], [-6.762, -6.691, -12.098], [-4.81, 2.195, -11.159], [-8.621, 2.252, -11.02], [-4.548, -2.212, -11.019], [-8.954, -2.199, -10.974], [-4.4, -6.804, -10.781], [-9.032, -4.55, -9.372], [-9.043, 0.092, -9.284], [-4.534, 0.037, -9.282], [-4.507, -4.409, -9.221], [-8.991, 4.314, -9.181], [-11.206, -4.504, -7.794], [-11.258, 0.017, -7.799], [-6.799, -4.514, -7.854], [-6.771, -0.004, -7.806], [-2.28, 0.001, -7.824], [-6.75, 2.25, -6.324], [-11.251, -2.25, -6.324], [-6.75, -6.751, -6.324], [-6.75, -2.25, -6.324], [-2.25, -2.25, -6.324], [-4.5, 2.25, -4.631], [-9.0, -2.25, -4.631], [-4.5, -6.751, -4.631], [-4.5, -2.25, -4.631], [-9.0, 2.25, -4.631], [-9.0, -4.501, -2.94], [-9.0, 0.0, -2.94], [-4.5, -4.501, -2.94], [-4.5, 0.0, -2.94], [0.0, 0.0, -2.94], [-11.251, -4.501, -1.47], [-11.251, 0.0, -1.47], [-6.75, -4.501, -1.47], [-6.75, 0.0, -1.47], [-2.25, 0.0, -1.47], [-6.75, 2.25, 0.0], [-11.251, -2.25, 0.0], [-6.75, -6.751, 0.0], [-6.75, -2.25, 0.0], [-2.25, -2.25, 0.0], [-4.5, 2.25, 1.693], [-9.0, -2.25, 1.693], [-4.5, -6.751, 1.693], [-4.5, -2.25, 1.693], [-9.0, 2.25, 1.693], [-9.0, -4.501, 3.384], [-9.0, 0.0, 3.384], [-4.5, -4.501, 3.384], [-4.5, 0.0, 3.384], [0.0, 0.0, 3.384], [-11.251, -4.501, 4.854], [-11.251, 0.0, 4.854], [-6.75, -4.501, 4.854], [-6.75, 0.0, 4.854], [-2.25, 0.0, 4.854], [-6.75, 2.25, 6.324], [-11.251, -2.25, 6.324], [-6.75, -6.751, 6.324], [-6.75, -2.25, 6.324], [-2.25, -2.25, 6.324], [-4.467, 2.264, 8.052], [-8.986, -2.342, 8.045], [-4.523, -6.765, 8.074], [-4.517, -2.251, 8.056], [-9.01, 2.298, 7.978], [-8.932, 0.001, 9.52], [-0.271, -0.033, 9.732], [-4.278, 0.01, 9.708], [-4.639, -4.505, 9.731], [-8.791, -4.549, 9.812], [-11.286, -4.624, 10.958], [-11.208, -0.017, 11.002], [-6.708, 0.25, 11.038], [-2.282, -0.009, 11.427], [-6.696, -4.384, 11.528], [-11.337, -2.318, 12.122], [-6.53, -1.92, 12.424], [-2.346, -2.352, 12.53], [-6.886, 2.351, 12.622], [-7.064, -5.092, 14.339], [-9.276, 1.773, 14.647], [-4.799, -0.505, 14.669], [-3.781, -3.918, 14.724], [-8.204, -1.753, 14.757], [-11.591, -2.81, 14.838], [-1.459, 0.664, 15.023], [-5.898, 2.834, 15.042], [-2.558, -1.586, 16.068], [-10.457, -0.511, 16.07], [-7.022, 0.61, 16.091], [-3.671, 1.696, 16.103], [-8.228, 3.968, 16.108], [-9.342, -3.97, 16.107], [-5.914, -2.719, 16.113], [-4.848, -6.236, 16.123], [-5.384, -4.464, 18.018], [-2.007, -3.332, 18.02], [-9.882, -2.222, 18.023], [-8.755, 0.033, 18.027], [-7.627, -3.349, 18.029], [-3.136, -5.594, 18.039], [-6.498, -1.084, 18.048], [-8.743, -5.598, 18.051], [-4.251, -2.203, 18.051], [-7.634, 2.277, 18.055], [-3.136, 0.041, 18.066], [-5.37, 1.152, 18.068], [-11.01, -4.471, 18.069], [-6.512, -6.711, 18.073], [-0.885, -1.094, 18.07], [-4.252, -7.843, 18.075], [-7.065, -5.026, 20.052], [-11.564, -2.781, 20.054], [-5.944, 2.84, 20.059], [-4.814, -0.528, 20.063], [-1.442, 0.589, 20.067], [-9.321, 1.713, 20.047], [-8.198, -1.656, 20.042], [-3.69, -3.906, 20.042], [-9.316, -3.908, 20.65], [-4.816, -6.156, 20.652], [-8.194, 3.967, 20.664], [-7.071, 0.593, 20.658], [-3.69, 1.723, 20.663], [-2.568, -1.657, 20.661], [-10.445, -0.53, 20.648], [-5.943, -2.778, 20.644], [-8.754, -5.592, 22.242], [-4.253, -7.843, 22.24], [-7.628, 2.28, 22.244], [-6.503, -1.096, 22.236], [-3.127, 0.032, 22.244], [-2.002, -3.347, 22.239], [-9.878, -2.218, 22.231], [-5.377, -4.466, 22.23], [-11.003, -4.469, 22.848], [-6.502, -6.716, 22.848], [-0.877, -1.096, 22.849], [-8.753, 0.03, 22.846], [-5.378, 1.157, 22.849], [-4.252, -2.219, 22.847], [-3.126, -5.594, 22.846], [-7.627, -3.343, 22.846], [-5.942, 2.846, 24.819], [-1.441, 0.596, 24.818], [-9.316, 1.72, 24.82], [-8.191, -1.654, 24.818], [-4.817, -0.529, 24.819], [-3.69, -3.904, 24.817], [-11.566, -2.78, 24.818], [-7.066, -5.029, 24.817], [-9.316, -3.906, 24.843], [-4.816, -6.156, 24.841], [-8.191, 3.97, 24.844], [-7.067, 0.594, 24.844], [-3.692, 1.72, 24.843], [-2.566, -1.656, 24.844], [-10.441, -0.531, 24.843], [-5.942, -2.78, 24.842], [-8.754, -5.597, 26.814], [-4.252, -7.847, 26.812], [-7.628, 2.277, 26.816], [-6.506, -1.093, 26.816], [-3.13, 0.03, 26.813], [-2.002, -3.348, 26.815], [-9.877, -2.219, 26.815], [-5.377, -4.47, 26.813], [-11.003, -4.473, 27.428], [-6.504, -6.721, 27.414], [-0.876, -1.099, 27.427], [-8.754, 0.032, 27.438], [-5.382, 1.155, 27.432], [-4.256, -2.218, 27.429], [-3.126, -5.596, 27.421], [-7.63, -3.341, 27.427], [-5.943, 2.84, 29.016], [-1.439, 0.594, 28.996], [-9.313, 1.718, 29.024], [-8.187, -1.654, 29.019], [-4.823, -0.531, 29.016], [-3.685, -3.91, 29.001], [-11.56, -2.781, 29.004], [-7.064, -5.037, 28.996], [-8.188, 3.967, 29.608], [-3.691, 1.717, 29.608], [-2.564, -1.654, 29.595], [-10.432, -0.533, 29.625], [-7.072, 0.596, 29.638], [-5.941, -2.785, 29.603], [-4.81, -6.162, 29.601], [-9.312, -3.907, 29.602]]}, "structure_relaxed_in_r2scan": {"lattice_angstrom": [[-9.0, 4.501, 0.0], [-4.5, -9.002, 0.0], [-1.317, -0.759, 49.339]], "species": ["Si", "Si", "Si", "Si", "Si", "Si", "Si", "Si", "Si", "Si", "Si", "Si", "Si", "Si", "Si", "Si", "Ti", "Ti", "Ti", "Ti", "Ti", "Ti", "Ti", "Ti", "Se", "Se", "Se", "Se", "Se", "Se", "Te", "Cd", "Cd", "Cd", "Cd", "Cd", "Te", "Te", "Te", "Te", "Te", "Cd", "Cd", "Cd", "Cd", "Cd", "Se", "Se", "Se", "Se", "Se", "Cd", "Cd", "Cd", "Cd", "Cd", "Te", "Te", "Te", "Te", "Te", "Cd", "Cd", "Cd", "Cd", "Cd", "Se", "Se", "Se", "Se", "Se", "Cd", "Cd", "Cd", "Cd", "Cd", "Te", "Te", "Te", "Te", "Te", "Cd", "Cd", "Cd", "Cd", "Cd", "Se", "Se", "Se", "Se", "Se", "Cd", "Cd", "Cd", "Cd", "Cd", "Te", "Te", "Te", "Te", "Te", "Cd", "Cd", "Cd", "Cd", "Cd", "Se", "Se", "Se", "Se", "Se", "Cd", "Cd", "Cd", "Cd", "Cd", "Te", "Te", "Te", "Te", "Te", "Se", "Se", "Ti", "Ti", "Ti", "Ti", "Ti", "Ti", "Ti", "Ti", "Si", "Si", "Si", "Si", "Si", "Si", "Si", "Si", "Si", "Si", "Si", "Si", "Si", "Si", "Si", "Si", "Ti", "Ti", "Ti", "Ti", "Ti", "Ti", "Ti", "Ti", "Si", "Si", "Si", "Si", "Si", "Si", "Si", "Si", "Si", "Si", "Si", "Si", "Si", "Si", "Si", "Si", "Ti", "Ti", "Ti", "Ti", "Ti", "Ti", "Ti", "Ti", "Si", "Si", "Si", "Si", "Si", "Si", "Si", "Si", "Si", "Si", "Si", "Si", "Si", "Si", "Si", "Si", "Ti", "Ti", "Ti", "Ti", "Ti", "Ti", "Ti", "Ti", "Si", "Si", "Si", "Si", "Si", "Si", "Si", "Si", "Si", "Si", "Si", "Si", "Si", "Si", "Si", "Si", "Ti", "Ti", "Ti", "Ti", "Ti", "Ti", "Ti", "Ti"], "cartesian_positions_angstrom": [[-4.062, -3.723, -17.773], [-2.93, -1.457, -17.78], [-11.933, -2.58, -17.763], [-7.44, -4.836, -17.758], [-1.806, 0.792, -17.758], [-6.31, -2.592, -17.76], [-5.179, -5.956, -17.756], [-9.681, -3.714, -17.756], [-8.571, 4.175, -17.756], [-9.686, 1.923, -17.747], [-10.808, -0.339, -17.74], [-8.557, -1.455, -17.73], [-5.192, -0.328, -17.707], [-4.073, 1.914, -17.7], [-6.319, 3.041, -17.69], [-7.436, 0.796, -17.659], [-3.429, 0.159, -15.827], [-2.404, -3.123, -15.824], [-5.754, -4.257, -15.804], [-10.24, -2.066, -15.787], [-4.607, -7.648, -15.802], [-8.098, 2.587, -15.797], [-9.105, -5.319, -15.791], [-6.859, -1.001, -15.744], [-4.56, -2.044, -14.767], [-6.904, -6.552, -14.736], [-7.963, -3.2, -14.675], [-3.479, -5.448, -14.665], [-1.313, -0.872, -14.632], [-11.355, -4.28, -14.626], [-9.159, 0.295, -14.452], [-5.848, 1.241, -14.0], [-6.74, -1.26, -12.694], [-11.2, -2.361, -12.604], [-2.05, -2.048, -12.248], [-6.752, -6.672, -12.107], [-4.795, 2.208, -11.127], [-8.629, 2.253, -10.969], [-4.522, -2.242, -10.97], [-8.928, -2.213, -10.959], [-4.381, -6.807, -10.779], [-9.029, -4.549, -9.36], [-9.038, 0.069, -9.28], [-4.524, 0.039, -9.289], [-4.5, -4.437, -9.199], [-9.0, 4.326, -9.167], [-11.207, -4.501, -7.765], [-11.249, 0.011, -7.763], [-6.795, -4.512, -7.818], [-6.76, -0.005, -7.782], [-2.283, 0.004, -7.786], [-6.75, 2.25, -6.324], [-11.251, -2.25, -6.324], [-6.75, -6.751, -6.324], [-6.75, -2.25, -6.324], [-2.25, -2.25, -6.324], [-4.5, 2.25, -4.631], [-9.0, -2.25, -4.631], [-4.5, -6.751, -4.631], [-4.5, -2.25, -4.631], [-9.0, 2.25, -4.631], [-9.0, -4.501, -2.94], [-9.0, 0.0, -2.94], [-4.5, -4.501, -2.94], [-4.5, 0.0, -2.94], [0.0, 0.0, -2.94], [-11.251, -4.501, -1.47], [-11.251, 0.0, -1.47], [-6.75, -4.501, -1.47], [-6.75, 0.0, -1.47], [-2.25, 0.0, -1.47], [-6.75, 2.25, 0.0], [-11.251, -2.25, 0.0], [-6.75, -6.751, 0.0], [-6.75, -2.25, 0.0], [-2.25, -2.25, 0.0], [-4.5, 2.25, 1.693], [-9.0, -2.25, 1.693], [-4.5, -6.751, 1.693], [-4.5, -2.25, 1.693], [-9.0, 2.25, 1.693], [-9.0, -4.501, 3.384], [-9.0, 0.0, 3.384], [-4.5, -4.501, 3.384], [-4.5, 0.0, 3.384], [0.0, 0.0, 3.384], [-11.251, -4.501, 4.854], [-11.251, 0.0, 4.854], [-6.75, -4.501, 4.854], [-6.75, 0.0, 4.854], [-2.25, 0.0, 4.854], [-6.75, 2.25, 6.324], [-11.251, -2.25, 6.324], [-6.75, -6.751, 6.324], [-6.75, -2.25, 6.324], [-2.25, -2.25, 6.324], [-4.472, 2.266, 8.027], [-8.987, -2.336, 8.034], [-4.519, -6.757, 8.052], [-4.516, -2.26, 8.038], [-9.009, 2.28, 7.969], [-8.962, -0.007, 9.564], [-0.252, -0.036, 9.724], [-4.304, 0.008, 9.708], [-4.619, -4.506, 9.751], [-8.801, -4.548, 9.816], [-11.286, -4.617, 10.962], [-11.222, 0.027, 11.035], [-6.717, 0.213, 11.026], [-2.283, 0.03, 11.368], [-6.701, -4.427, 11.504], [-11.34, -2.299, 12.13], [-6.506, -1.962, 12.46], [-2.37, -2.252, 12.644], [-6.925, 2.32, 12.64], [-7.043, -5.068, 14.342], [-9.257, 1.782, 14.639], [-4.79, -0.513, 14.668], [-3.808, -3.94, 14.727], [-8.202, -1.776, 14.757], [-11.594, -2.819, 14.832], [-1.474, 0.701, 15.008], [-5.843, 2.844, 15.013], [-2.563, -1.58, 16.076], [-10.459, -0.532, 16.096], [-7.003, 0.604, 16.11], [-3.672, 1.681, 16.133], [-8.224, 3.984, 16.126], [-9.359, -3.965, 16.135], [-5.91, -2.725, 16.122], [-4.837, -6.24, 16.154], [-5.386, -4.472, 18.022], [-2.001, -3.337, 18.017], [-9.882, -2.218, 18.029], [-8.756, 0.037, 18.019], [-7.623, -3.354, 18.022], [-3.132, -5.592, 18.039], [-6.495, -1.086, 18.042], [-8.744, -5.6, 18.049], [-4.248, -2.207, 18.037], [-7.632, 2.273, 18.049], [-3.132, 0.034, 18.066], [-5.367, 1.151, 18.062], [-11.006, -4.472, 18.067], [-6.511, -6.713, 18.068], [-0.883, -1.098, 18.064], [-4.254, -7.849, 18.079], [-7.068, -5.028, 20.067], [-11.565, -2.78, 20.073], [-5.943, 2.844, 20.077], [-4.814, -0.531, 20.076], [-1.444, 0.595, 20.087], [-9.319, 1.717, 20.056], [-8.192, -1.657, 20.056], [-3.688, -3.903, 20.055], [-9.315, -3.906, 20.638], [-4.816, -6.154, 20.641], [-8.192, 3.969, 20.646], [-7.068, 0.592, 20.641], [-3.692, 1.72, 20.65], [-2.568, -1.657, 20.647], [-10.442, -0.531, 20.635], [-5.941, -2.781, 20.634], [-8.756, -5.592, 22.232], [-4.254, -7.842, 22.23], [-7.629, 2.282, 22.226], [-6.505, -1.096, 22.226], [-3.129, 0.032, 22.235], [-2.004, -3.346, 22.224], [-9.877, -2.217, 22.225], [-5.378, -4.467, 22.225], [-11.004, -4.467, 22.841], [-6.504, -6.717, 22.842], [-0.878, -1.096, 22.839], [-8.755, 0.033, 22.836], [-5.38, 1.157, 22.84], [-4.255, -2.22, 22.84], [-3.129, -5.593, 22.84], [-7.628, -3.344, 22.839], [-5.942, 2.845, 24.822], [-1.441, 0.593, 24.821], [-9.317, 1.719, 24.821], [-8.192, -1.655, 24.821], [-4.818, -0.531, 24.821], [-3.692, -3.906, 24.822], [-11.565, -2.781, 24.82], [-7.066, -5.031, 24.823], [-9.317, -3.905, 24.832], [-4.816, -6.156, 24.831], [-8.191, 3.971, 24.832], [-7.067, 0.594, 24.83], [-3.693, 1.719, 24.832], [-2.567, -1.656, 24.832], [-10.44, -0.53, 24.831], [-5.942, -2.782, 24.831], [-8.756, -5.594, 26.812], [-4.254, -7.843, 26.812], [-7.629, 2.281, 26.813], [-6.506, -1.092, 26.812], [-3.13, 0.032, 26.811], [-2.002, -3.344, 26.812], [-9.878, -2.217, 26.813], [-5.378, -4.469, 26.813], [-11.005, -4.471, 27.424], [-6.504, -6.72, 27.418], [-0.876, -1.096, 27.422], [-8.753, 0.033, 27.43], [-5.382, 1.157, 27.427], [-4.256, -2.216, 27.421], [-3.126, -5.594, 27.423], [-7.63, -3.341, 27.423], [-5.945, 2.841, 29.016], [-1.441, 0.596, 29.002], [-9.313, 1.719, 29.018], [-8.192, -1.653, 29.015], [-4.822, -0.529, 29.013], [-3.688, -3.906, 29.004], [-11.562, -2.78, 29.008], [-7.068, -5.033, 29.001], [-8.191, 3.97, 29.582], [-3.691, 1.72, 29.581], [-2.565, -1.653, 29.563], [-10.438, -0.532, 29.596], [-7.071, 0.594, 29.616], [-5.947, -2.78, 29.576], [-4.814, -6.159, 29.574], [-9.314, -3.905, 29.578]]}}, {"contact_face": "(110)", "contact_strains_percent": [1.9, -0.2], "area_angstrom2": 101.3, "formula": "Cd40Se26Si64Te22Ti41", "electron_barrier_eV": -0.09, "hole_barrier_eV": 1.19, "interface_energy_J_per_m2": 0.53, "rough_electron_barriers_at_the_semiconductors_upper_and_lower_faces_from_the_field_in_its_middle_eV": [-0.39, 0.21], "k_mesh": [4, 4, 1], "largest_force_eV_per_angstrom": 0.063, "relaxation_settled": true, "thickest_mixed_layer_angstrom": 0.2, "contact_atoms": 105, "contact_atoms_over_3.6_angstrom_from_the_semiconductors": 73, "structure_from_the_learned_potential": {"lattice_angstrom": [[-9.0, 4.501, 0.0], [-4.5, -9.002, 0.0], [-1.716, 5.214, 42.789]], "species": ["Si", "Si", "Si", "Si", "Si", "Si", "Si", "Si", "Si", "Si", "Si", "Si", "Si", "Si", "Si", "Si", "Ti", "Ti", "Ti", "Ti", "Ti", "Ti", "Ti", "Ti", "Cd", "Se", "Se", "Se", "Cd", "Ti", "Te", "Se", "Se", "Cd", "Cd", "Cd", "Te", "Te", "Te", "Te", "Te", "Cd", "Cd", "Cd", "Cd", "Cd", "Se", "Se", "Se", "Se", "Se", "Cd", "Cd", "Cd", "Cd", "Cd", "Te", "Te", "Te", "Te", "Te", "Cd", "Cd", "Cd", "Cd", "Cd", "Se", "Se", "Se", "Se", "Se", "Cd", "Cd", "Cd", "Cd", "Cd", "Te", "Te", "Te", "Te", "Te", "Cd", "Cd", "Cd", "Cd", "Cd", "Se", "Se", "Se", "Se", "Se", "Cd", "Cd", "Cd", "Cd", "Cd", "Te", "Te", "Te", "Te", "Te", "Cd", "Cd", "Cd", "Cd", "Cd", "Se", "Se", "Se", "Se", "Se", "Te", "Se", "Ti", "Ti", "Ti", "Ti", "Ti", "Ti", "Ti", "Ti", "Si", "Si", "Si", "Si", "Si", "Si", "Si", "Si", "Si", "Si", "Si", "Si", "Si", "Si", "Si", "Si", "Ti", "Ti", "Ti", "Ti", "Ti", "Ti", "Ti", "Ti", "Si", "Si", "Si", "Si", "Si", "Si", "Si", "Si", "Si", "Si", "Si", "Si", "Si", "Si", "Si", "Si", "Ti", "Ti", "Ti", "Ti", "Ti", "Ti", "Ti", "Ti", "Si", "Si", "Si", "Si", "Si", "Si", "Si", "Si", "Si", "Si", "Si", "Si", "Si", "Si", "Si", "Si", "Ti", "Ti", "Ti", "Ti", "Ti", "Ti", "Ti", "Ti"], "cartesian_positions_angstrom": [[-3.396, -2.963, -18.468], [-11.253, -1.874, -18.463], [-10.122, -5.223, -18.464], [-4.506, 0.383, -18.448], [-9.386, 0.647, -17.909], [-7.054, -6.108, -17.92], [-1.48, -0.477, -17.913], [-8.226, -2.716, -17.884], [-8.457, 2.805, -17.498], [-5.025, -7.334, -17.488], [-7.344, -0.518, -17.476], [-6.188, -3.892, -17.452], [-3.195, -4.782, -16.841], [-5.458, 1.96, -16.794], [-11.075, -3.681, -16.795], [-4.352, -1.437, -16.791], [-8.568, -4.784, -16.389], [-9.784, -1.326, -16.356], [-1.887, -2.474, -16.362], [-2.984, 0.895, -16.349], [-5.46, -5.598, -15.817], [-13.364, -4.536, -15.716], [-6.7, -2.103, -15.696], [-7.768, 1.219, -15.627], [-4.37, -3.404, -14.426], [-9.942, 0.493, -14.453], [-1.994, -0.601, -14.452], [-7.396, -6.258, -14.44], [-12.209, -2.141, -14.329], [-5.33, 2.152, -14.292], [-8.947, -3.055, -14.284], [-6.197, -0.188, -14.083], [-7.488, 3.259, -14.033], [-1.918, -2.3, -12.3], [-7.058, -1.796, -12.11], [-6.745, -6.793, -11.604], [-4.888, 2.227, -11.152], [-4.122, -6.805, -11.138], [-4.472, -2.338, -11.05], [-8.643, 2.21, -10.846], [-9.383, -2.101, -10.755], [-9.04, -4.474, -9.342], [-4.511, -0.003, -9.347], [-13.461, -4.511, -9.286], [-4.491, -4.632, -9.313], [-9.031, 0.087, -9.081], [-11.238, -4.504, -7.77], [-2.337, -4.487, -7.737], [-6.765, -4.536, -7.882], [-6.689, -0.009, -7.776], [-2.262, 0.025, -7.874], [-6.75, 2.25, -6.324], [-11.251, -2.25, -6.324], [-6.75, -6.751, -6.324], [-6.75, -2.25, -6.324], [-2.25, -2.25, -6.324], [-4.5, 2.25, -4.631], [-9.0, -2.25, -4.631], [-4.5, -6.751, -4.631], [-4.5, -2.25, -4.631], [-9.0, 2.25, -4.631], [-9.0, -4.501, -2.94], [-9.0, 0.0, -2.94], [-4.5, -4.501, -2.94], [-4.5, 0.0, -2.94], [0.0, 0.0, -2.94], [-11.251, -4.501, -1.47], [-2.25, -4.501, -1.47], [-6.75, -4.501, -1.47], [-6.75, 0.0, -1.47], [-2.25, 0.0, -1.47], [-6.75, 2.25, 0.0], [-11.251, -2.25, 0.0], [-6.75, -6.751, 0.0], [-6.75, -2.25, 0.0], [-2.25, -2.25, 0.0], [-4.5, 2.25, 1.693], [-9.0, -2.25, 1.693], [-4.5, -6.751, 1.693], [-4.5, -2.25, 1.693], [-9.0, 2.25, 1.693], [-9.0, -4.501, 3.384], [-9.0, 0.0, 3.384], [-4.5, -4.501, 3.384], [-4.5, 0.0, 3.384], [0.0, 0.0, 3.384], [-11.251, -4.501, 4.854], [-2.25, -4.501, 4.854], [-6.75, -4.501, 4.854], [-6.75, 0.0, 4.854], [-2.25, 0.0, 4.854], [-6.75, 2.25, 6.324], [-11.251, -2.25, 6.324], [-6.75, -6.751, 6.324], [-6.75, -2.25, 6.324], [-2.25, -2.25, 6.324], [-4.459, 2.35, 8.094], [-9.045, -2.281, 8.091], [-4.49, -6.772, 8.06], [-4.502, -2.23, 7.957], [-9.017, 2.312, 8.077], [-5.006, 0.046, 9.508], [-4.54, -4.466, 9.604], [-9.361, 0.008, 9.7], [-8.672, -4.444, 9.877], [-4.461, -8.901, 9.875], [-7.111, -0.149, 11.131], [-6.453, -3.877, 11.318], [-10.772, -5.167, 11.468], [-2.595, -4.659, 11.6], [-3.828, -1.06, 11.726], [-9.434, 2.587, 12.004], [-5.86, -7.396, 12.014], [-5.974, -1.786, 12.856], [-4.862, -5.217, 12.932], [-7.022, 1.657, 12.953], [-12.721, -4.086, 12.999], [-2.733, -2.636, 13.537], [-3.784, 0.686, 13.609], [-9.54, -4.864, 13.682], [-10.664, -1.428, 13.68], [-8.269, -2.539, 14.033], [-7.142, -5.902, 14.083], [-9.257, 0.74, 14.109], [-1.458, -0.326, 14.183], [-5.279, -3.445, 14.67], [-6.36, -0.076, 14.694], [-4.047, -6.783, 14.766], [-7.434, 3.326, 14.82], [-5.401, 2.094, 15.093], [-4.324, -1.286, 15.106], [-11.031, -3.49, 15.136], [-3.205, -4.593, 15.14], [-8.049, -4.336, 15.745], [-1.28, -2.175, 15.742], [-6.924, -7.718, 15.751], [-9.153, -1.04, 15.769], [-7.873, 1.286, 16.3], [-6.762, -2.077, 16.29], [-4.517, -8.827, 16.295], [-5.647, -5.439, 16.286], [-4.682, 0.479, 16.972], [-3.567, -2.883, 16.986], [-10.308, -5.142, 16.984], [-11.442, -1.749, 16.987], [-7.925, -6.201, 17.478], [-2.297, -0.592, 17.465], [-9.045, -2.838, 17.497], [-10.167, 0.534, 17.487], [-4.913, -7.08, 18.132], [-8.28, 3.038, 18.135], [-6.039, -3.706, 18.138], [-7.156, -0.339, 18.141], [-4.014, -4.906, 18.522], [-11.887, -3.783, 18.516], [-5.131, -1.532, 18.524], [-6.252, 1.837, 18.518], [-10.008, -1.282, 19.187], [-8.885, -4.659, 19.184], [-2.129, -2.406, 19.172], [-3.258, 0.969, 19.164], [-8.728, 1.015, 19.669], [-7.607, -2.36, 19.675], [-0.854, -0.108, 19.66], [-6.481, -5.736, 19.665], [-5.53, 0.208, 20.38], [-4.403, -3.166, 20.376], [-11.156, -5.419, 20.371], [-3.278, -6.542, 20.372], [-8.761, -6.495, 20.876], [-3.133, -0.861, 20.874], [-9.889, -3.116, 20.879], [-11.008, 0.261, 20.88], [-5.747, -7.367, 21.513], [-9.121, 2.764, 21.519], [-6.866, -3.992, 21.518], [-7.995, -0.612, 21.526], [-4.841, -5.194, 21.902], [-12.721, -4.061, 21.904], [-5.971, -1.814, 21.911], [-7.098, 1.565, 21.913], [-10.846, -1.563, 22.587], [-9.726, -4.936, 22.575], [-2.964, -2.683, 22.576], [-4.094, 0.688, 22.58], [-9.566, 0.74, 23.055], [-8.443, -2.648, 23.041], [-1.692, -0.386, 23.052], [-7.32, -6.016, 23.046], [-6.366, -0.07, 23.761], [-5.236, -3.463, 23.739], [-7.505, 3.315, 23.754], [-4.114, -6.822, 23.753]]}, "structure_relaxed_in_r2scan": {"lattice_angstrom": [[-9.0, 4.501, 0.0], [-4.5, -9.002, 0.0], [-1.736, 5.207, 42.84]], "species": ["Si", "Si", "Si", "Si", "Si", "Si", "Si", "Si", "Si", "Si", "Si", "Si", "Si", "Si", "Si", "Si", "Ti", "Ti", "Ti", "Ti", "Ti", "Ti", "Ti", "Ti", "Cd", "Se", "Se", "Se", "Cd", "Ti", "Te", "Se", "Se", "Cd", "Cd", "Cd", "Te", "Te", "Te", "Te", "Te", "Cd", "Cd", "Cd", "Cd", "Cd", "Se", "Se", "Se", "Se", "Se", "Cd", "Cd", "Cd", "Cd", "Cd", "Te", "Te", "Te", "Te", "Te", "Cd", "Cd", "Cd", "Cd", "Cd", "Se", "Se", "Se", "Se", "Se", "Cd", "Cd", "Cd", "Cd", "Cd", "Te", "Te", "Te", "Te", "Te", "Cd", "Cd", "Cd", "Cd", "Cd", "Se", "Se", "Se", "Se", "Se", "Cd", "Cd", "Cd", "Cd", "Cd", "Te", "Te", "Te", "Te", "Te", "Cd", "Cd", "Cd", "Cd", "Cd", "Se", "Se", "Se", "Se", "Se", "Te", "Se", "Ti", "Ti", "Ti", "Ti", "Ti", "Ti", "Ti", "Ti", "Si", "Si", "Si", "Si", "Si", "Si", "Si", "Si", "Si", "Si", "Si", "Si", "Si", "Si", "Si", "Si", "Ti", "Ti", "Ti", "Ti", "Ti", "Ti", "Ti", "Ti", "Si", "Si", "Si", "Si", "Si", "Si", "Si", "Si", "Si", "Si", "Si", "Si", "Si", "Si", "Si", "Si", "Ti", "Ti", "Ti", "Ti", "Ti", "Ti", "Ti", "Ti", "Si", "Si", "Si", "Si", "Si", "Si", "Si", "Si", "Si", "Si", "Si", "Si", "Si", "Si", "Si", "Si", "Ti", "Ti", "Ti", "Ti", "Ti", "Ti", "Ti", "Ti"], "cartesian_positions_angstrom": [[-3.393, -2.964, -18.492], [-11.254, -1.875, -18.48], [-10.114, -5.233, -18.476], [-4.5, 0.392, -18.478], [-9.374, 0.651, -17.905], [-7.05, -6.094, -17.936], [-1.464, -0.473, -17.929], [-8.219, -2.71, -17.902], [-8.457, 2.798, -17.507], [-5.035, -7.323, -17.492], [-7.343, -0.511, -17.48], [-6.184, -3.888, -17.468], [-3.208, -4.788, -16.862], [-5.447, 1.95, -16.786], [-11.067, -3.686, -16.81], [-4.355, -1.424, -16.821], [-8.59, -4.771, -16.41], [-9.79, -1.348, -16.365], [-1.899, -2.461, -16.375], [-2.988, 0.884, -16.383], [-5.476, -5.578, -15.824], [-13.356, -4.53, -15.733], [-6.675, -2.096, -15.711], [-7.776, 1.221, -15.629], [-4.374, -3.405, -14.412], [-9.952, 0.498, -14.467], [-1.997, -0.599, -14.466], [-7.414, -6.278, -14.472], [-12.256, -2.104, -14.301], [-5.336, 2.161, -14.286], [-8.897, -3.024, -14.294], [-6.19, -0.191, -14.053], [-7.472, 3.3, -14.026], [-1.91, -2.306, -12.318], [-7.055, -1.769, -12.098], [-6.739, -6.782, -11.713], [-4.871, 2.238, -11.121], [-4.135, -6.818, -11.091], [-4.46, -2.343, -11.031], [-8.66, 2.198, -10.795], [-9.365, -2.128, -10.714], [-9.029, -4.497, -9.304], [-4.504, 0.004, -9.343], [-13.479, -4.508, -9.261], [-4.5, -4.637, -9.302], [-9.041, 0.07, -9.048], [-11.241, -4.506, -7.745], [-2.351, -4.488, -7.709], [-6.757, -4.532, -7.843], [-6.677, -0.01, -7.753], [-2.27, 0.023, -7.834], [-6.75, 2.25, -6.324], [-11.251, -2.25, -6.324], [-6.75, -6.751, -6.324], [-6.75, -2.25, -6.324], [-2.25, -2.25, -6.324], [-4.5, 2.25, -4.631], [-9.0, -2.25, -4.631], [-4.5, -6.751, -4.631], [-4.5, -2.25, -4.631], [-9.0, 2.25, -4.631], [-9.0, -4.501, -2.94], [-9.0, 0.0, -2.94], [-4.5, -4.501, -2.94], [-4.5, 0.0, -2.94], [0.0, 0.0, -2.94], [-11.251, -4.501, -1.47], [-2.25, -4.501, -1.47], [-6.75, -4.501, -1.47], [-6.75, 0.0, -1.47], [-2.25, 0.0, -1.47], [-6.75, 2.25, 0.0], [-11.251, -2.25, 0.0], [-6.75, -6.751, 0.0], [-6.75, -2.25, 0.0], [-2.25, -2.25, 0.0], [-4.5, 2.25, 1.693], [-9.0, -2.25, 1.693], [-4.5, -6.751, 1.693], [-4.5, -2.25, 1.693], [-9.0, 2.25, 1.693], [-9.0, -4.501, 3.384], [-9.0, 0.0, 3.384], [-4.5, -4.501, 3.384], [-4.5, 0.0, 3.384], [0.0, 0.0, 3.384], [-11.251, -4.501, 4.854], [-2.25, -4.501, 4.854], [-6.75, -4.501, 4.854], [-6.75, 0.0, 4.854], [-2.25, 0.0, 4.854], [-6.75, 2.25, 6.324], [-11.251, -2.25, 6.324], [-6.75, -6.751, 6.324], [-6.75, -2.25, 6.324], [-2.25, -2.25, 6.324], [-4.462, 2.363, 8.077], [-9.037, -2.264, 8.08], [-4.485, -6.78, 8.044], [-4.489, -2.226, 7.935], [-9.015, 2.316, 8.037], [-5.0, 0.049, 9.498], [-4.533, -4.477, 9.599], [-9.361, 0.038, 9.727], [-8.668, -4.429, 9.895], [-4.411, -8.914, 9.896], [-7.08, -0.146, 11.099], [-6.433, -3.86, 11.273], [-10.782, -5.138, 11.473], [-2.582, -4.747, 11.578], [-3.811, -1.049, 11.715], [-9.452, 2.549, 11.947], [-5.876, -7.369, 11.996], [-5.949, -1.782, 12.87], [-4.882, -5.198, 12.95], [-7.07, 1.643, 12.958], [-12.784, -4.096, 12.986], [-2.745, -2.624, 13.542], [-3.778, 0.683, 13.604], [-9.551, -4.861, 13.687], [-10.638, -1.422, 13.686], [-8.251, -2.541, 14.032], [-7.145, -5.887, 14.053], [-9.272, 0.742, 14.102], [-1.463, -0.346, 14.164], [-5.281, -3.446, 14.677], [-6.362, -0.063, 14.682], [-4.037, -6.785, 14.751], [-7.427, 3.337, 14.812], [-5.402, 2.088, 15.072], [-4.343, -1.29, 15.102], [-11.046, -3.488, 15.11], [-3.224, -4.597, 15.125], [-8.039, -4.342, 15.738], [-1.293, -2.176, 15.73], [-6.926, -7.726, 15.726], [-9.15, -1.03, 15.772], [-7.881, 1.292, 16.294], [-6.76, -2.068, 16.293], [-4.527, -8.821, 16.283], [-5.641, -5.451, 16.28], [-4.686, 0.486, 16.962], [-3.572, -2.88, 16.977], [-10.304, -5.138, 16.974], [-11.433, -1.748, 16.975], [-7.916, -6.207, 17.473], [-2.299, -0.59, 17.458], [-9.041, -2.84, 17.492], [-10.169, 0.537, 17.484], [-4.91, -7.079, 18.13], [-8.285, 3.04, 18.134], [-6.036, -3.707, 18.132], [-7.153, -0.333, 18.144], [-4.024, -4.909, 18.522], [-11.9, -3.788, 18.513], [-5.143, -1.536, 18.527], [-6.265, 1.838, 18.52], [-10.01, -1.283, 19.187], [-8.886, -4.665, 19.183], [-2.143, -2.407, 19.174], [-3.267, 0.964, 19.169], [-8.736, 1.02, 19.681], [-7.608, -2.359, 19.686], [-0.862, -0.107, 19.664], [-6.484, -5.737, 19.677], [-5.537, 0.207, 20.386], [-4.412, -3.168, 20.386], [-11.16, -5.417, 20.375], [-3.284, -6.541, 20.372], [-8.763, -6.499, 20.893], [-3.136, -0.865, 20.896], [-9.891, -3.118, 20.893], [-11.011, 0.261, 20.897], [-5.751, -7.369, 21.53], [-9.125, 2.771, 21.532], [-6.867, -3.994, 21.537], [-7.996, -0.61, 21.538], [-4.856, -5.201, 21.922], [-12.735, -4.061, 21.923], [-5.987, -1.822, 21.931], [-7.116, 1.565, 21.926], [-10.857, -1.565, 22.605], [-9.736, -4.939, 22.596], [-2.976, -2.691, 22.602], [-4.109, 0.68, 22.603], [-9.573, 0.744, 23.071], [-8.45, -2.644, 23.066], [-1.707, -0.387, 23.09], [-7.331, -6.022, 23.082], [-6.379, -0.068, 23.778], [-5.246, -3.467, 23.775], [-7.516, 3.317, 23.778], [-4.126, -6.824, 23.785]]}}], "notes_on_the_results": {"notes": ["in cells 1 and 2 the two interfaces together are rich in the semiconductor's anions, as the search could choose among a face's endings and add atoms; a real contact with fewer to draw on could have another barrier", "at electron barriers under 0.14 eV the Fermi level is inside r²SCAN's own conduction band, whose electrons may hold the barrier up", "the search could add or remove atoms at the chemical potentials given, as if from a reservoir, and the interface energy includes what that gained; had the two crystals been their only source, with pure elements left over or the alloy's proportions shifted, the same cells would give 1.31 J/m², or less if those elements reacted in turn", "along (001) this ordered alloy is a stack of pure planes, and the search tried only three of each face's four endings, so which parent compound's layer meets the contact, and a surplus of up to a plane, may come from that limit or from only a slight preference"]}, "run_times": ["structure search with the learned potential PET-MAD, 3 runs (182 to 227 atoms): 1,249 to 1,683 s each on 16 vCPUs (AMD EPYC).", "r²SCAN relaxation in our DFT code (227 atoms): 453 s on 60 vCPUs (Intel Xeon).", "r²SCAN single point in our DFT code (227 atoms): 1,152 s on 60 vCPUs (AMD EPYC).", "r²SCAN relaxation in our DFT code (193 atoms): 425 s on 16 vCPUs (AMD EPYC).", "r²SCAN single point in our DFT code (193 atoms): 453 s on 60 vCPUs (Intel Xeon)."]}